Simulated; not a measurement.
{"formula": "CaNi2P2", "space_group": "I4/mmm", "property": "relaxed structure and formation energy", "method": {"name": "r²SCAN", "program": "dft", "known_error": "On compounds other than oxides and halides in our tests, it missed measured formation enthalpies by 0.06 eV per atom and volumes by 1.6% on average. Its competing phases and elements may have used any of our builds. Put on one zero, their energies agreed within 0.13 meV per atom in nine of ten, but about one magnetic run in fifty ended in another state."}, "notes": ["A learned potential took the relaxation's first steps, and DFT finished it. No distortion of lower symmetry was looked for, except any that an order of spins or orbitals brings, so the crystal may be unstable against one.", "The hull is built from a list of measured and predicted phases of these elements, in the same method. Most of those were relaxed by a learned potential and then loosely by DFT, which in a few left the potential's cell as it was.", "In our tests the cohesive energies of 22 transition metals missed by 0.4 eV per atom on average, and a compound carries its elements' errors in proportion.", "The states at the Fermi level are averaged over about 0.1 eV.", "The formation energy is relative to fcc Ca, ferromagnetic fcc Ni and black P (measured enthalpies usually start from red P or else from white P, which lies higher).", "Our list of phases has no other structure of this formula, so none was compared."], "values": {"formation_energy_eV_per_atom": -0.927, "energy_above_hull_meV_per_atom": 0, "cohesive_energy_eV_per_atom": 4.56, "band_gap_eV": 0.0, "states_at_fermi_level_per_eV_per_atom": 0.41, "unenhanced_sommerfeld_coefficient_mJ_per_K2_per_mol_of_atoms": 0.95, "density_g_per_cm3": 5.17, "volume_Å3_per_atom": 14.09, "magnetic_order": "none", "dimensions_of_bonding": 3, "is_polar": false, "nearest_neighbours_Å": {"Ni–P": 2.27, "Ca–P": 2.99}, "neighbours": {"Ca": "8 P at 2.99 Å [2 more P at 3.49 Å]", "Ni": "4 P at 2.27 Å and 4 Ni at 2.75 Å [NiP₄ tetrahedron, angles 105 to 118°]", "P": "4 Ni at 2.27 Å, 1 P at 2.33 Å and 4 Ca at 2.99 Å"}, "shortest_distances_of_other_pairs_Å": {"Ca–Ni": 3.03, "Ca–Ca": 3.89}, "lowest_mixture_of_other_formulas": [{"formula": "Ca2Ni6P5", "space_group": "I4/mmm", "share_of_atoms": 0.867, "formation_energy_eV_per_atom": -0.823, "structure_is_from": "OQMD"}, {"formula": "CaP", "space_group": "P-62m", "share_of_atoms": 0.133, "formation_energy_eV_per_atom": -1.283, "structure_is_from": "the Materials Project"}], "energy_above_that_mixture_meV_per_atom": -43}, "structure": {"cell": {"a": 3.891, "c": 9.31}, "sites": [["Ca", "2a", 0, 0, 0], ["Ni", "4d", 0, 0.5, 0.25], ["P", "4e", 0, 0, 0.3751]], "relaxed_in": "r²SCAN", "before_relaxation": {"source": "a calculated one from the Materials Project", "space_group": "I4/mmm", "cell": {"a": 3.889, "c": 9.311}, "sites": [["Ca", "2a", 0, 0, 0], ["Ni", "4d", 0, 0.5, 0.25], ["P", "4e", 0, 0, 0.3756]]}}, "measured": ["Measurements find no magnetic order (quoted by Li et al., arXiv:1509.02508, 2015)."], "notes_on_the_results": {"notes": ["Through its 8 P, Ca shares faces with 4 Ca, edges with 4 Ca and 8 Ni, and corners with 16 Ni. Through its 4 P, Ni shares edges with 4 Ca and 4 Ni, and corners with 8 Ca and 4 Ni (Ni–P–Ni 118°).", "The relaxed crystal is itself among the listed phases, one from the Materials Project, and the Materials Project or the COD lists a sample in its space group.", "No lower state came from starting with parallel or opposed spins."]}, "run_times": {"relaxation_and_ground_state": ["r²SCAN single point, 11 runs: from 5 s (5 atoms, 512 k-points, light settings) to 13 s (10 atoms, 256 k-points, spin-polarised, light settings) on 4 vCPUs (AMD EPYC), summing to 99 s.", "r²SCAN relaxation (5 atoms, 512 k-points, 5 steps): 9 s on 4 vCPUs (AMD EPYC).", "r²SCAN single point with band energies (5 atoms, 600 k-points, bands at 284 k-points): 10 s on 4 vCPUs (AMD EPYC).", "Together these used 7.9 vCPU-minutes."]}}